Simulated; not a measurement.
{"formula": "FePdPt6", "space_group": "P4/mmm", "property": "magnetic ground state among collinear orders", "method": {"name": "r²SCAN", "program": "dft", "known_error": "On metals of V to Ni other than oxides and halides in our tests, it told rightly whether a magnet has a net moment or is an antiferromagnet in 82 of 96, made strong magnets' net moments 14% too large on average, and gave moments to 13 of 22 that have no magnetic order. Its competing phases and elements may have used any of our builds. Put on one zero, their energies agreed within 0.13 meV per atom in nine of ten, but about one magnetic run in fifty ended in another state."}, "notes": ["The moments are spins alone, and a site's is that within a sphere whose radius is about 0.4 of its atom's shortest bond.", "A label such as Pt1 counts that element's sites, in the structure's order.", "The values with spin–orbit coupling rest on a further run, with no atom moved and the spins started along c. All the others leave it out.", "Moments that are too large can reverse the polarisation's sign, as they do in iron.", "In our tests r²SCAN made most magnetic metals' net moments too large, a few by over half. A weak moment can be several times too large, and even a large one may not be real."], "caution": "Some of these results are doubtful; see the notes after them.", "values": {"magnetic_order": "ferromagnetic", "kind_of_order_is_decided_in_this_method": true, "net_moment_μB_per_formula_unit": 5.44, "magnetisation_T": 0.53, "site_moments_μB": {"Fe": 3.53, "Pd": 0.16, "Pt1": 0.35, "Pt2": 0.28, "Pt3": 0.32}, "spin_polarisation_at_fermi_level_percent": -8, "with_spin_orbit": {"sizes_of_spin_moments_μB": {"Fe": 3.52, "Pd": 0.11, "Pt": 0.28}, "net_spin_moment_μB_per_formula_unit": 5.12}, "without_it_on_the_same_k_points": {"sizes_of_spin_moments_μB": {"Fe": 3.54, "Pd": 0.16, "Pt": 0.31}, "net_spin_moment_μB_per_formula_unit": 5.35}, "list_of_orders": [{"order": "parallel spins", "energy_meV_per_magnetic_atom": 0}, {"order": "spins opposed in none of the Fe–Fe pairs at 3.91 Å and half at 7.81 Å", "energy_meV_per_magnetic_atom": 21}, {"order": "spins opposed in none of the Fe–Fe pairs at 3.91 Å and all at 7.81 Å", "energy_meV_per_magnetic_atom": 41}, {"order": "spins opposed in half of the Fe–Fe pairs at 3.91 Å and none at 7.81 Å", "energy_meV_per_magnetic_atom": 79}, {"order": "spins opposed in all of the Fe–Fe pairs at 3.91 Å and none at 7.81 Å", "energy_meV_per_magnetic_atom": 150}]}, "structure": {"cell": {"a": 3.914, "c": 7.786}, "sites": [["Fe", "1a", 0, 0, 0], ["Pd", "1b", 0, 0, 0.5], ["Pt", "1c", 0.5, 0.5, 0], ["Pt", "1d", 0.5, 0.5, 0.5], ["Pt", "4i", 0, 0.5, 0.2418]], "relaxed_in": "r²SCAN", "starting_structure": "a calculated one from the Open Quantum Materials Database"}, "ground_state": {"method": "r²SCAN", "program": "dft", "energy_above_hull_meV_per_atom": 0}, "notes_on_the_results": {"notes": ["By their coarse meshes of k-points, the list's energies can be several meV off.", "The polarisation is averaged over about 0.1 eV, and is negative since it favours the minority spin.", "This is the lowest state found from nine collinear starts. The list's distances and energies, per Fe, are from rougher runs with fewer k-points, on the structure relaxed from parallel spins. With the two compared states relaxed and with the full k-points, the best other state of short period (spins opposed in none of the pairs at 3.91 Å and all at 7.81 Å) lies 46 meV per Fe higher. An order that turns over less often, as with two layers up and two down, or unevenly, as with one spin in four, lies closer to parallel spins, at +24 meV per Fe with the full k-points, but isn't counted as the best other state. The list leaves out further states, from +81 up."]}}